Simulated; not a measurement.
{"formula": "ZnTa2O6", "space_group": "P321", "property": "large polarons", "method": {"name": "r²SCAN, by Fröhlich's model and Feynman's solution of it, from the band masses, the Born charges and the vibrations at Γ", "program": "dft", "known_error": "In our tests on six simple semiconductors and halides, the electrons' coupling lay within 20% of the value that follows from measurements in five (listed by Devreese, arXiv:cond-mat/0004497) and was half of it in CuCl (whose measured phonon we took from memory), and holes, edges of d or f bands and compounds of Pb, Bi or Po weren't tested."}, "notes": ["Spin–orbit coupling is left out. Where an edge is made of the levels of Ta, other than s levels, it can change that carrier's mass severalfold, and the other values change with the mass.", "Masses are in electron masses, at the polar phonons' energy from each band edge, and α is the Fröhlich coupling. The model leaves out short-range forces, which can trap a carrier whatever its α.", "Here k is in the reciprocal vectors of the cell that is given.", "The remaining notes are on the crystal's structure and ground state.", "In a wide-gap oxide of Ti, V, Nb, Ta, Mo or W, the gap in r²SCAN is typically 0 to 15% below the measured edge of absorption, by our tests."], "caution": "Some of these results are doubtful; see the notes after them.", "structure": {"cell": {"a": 8.702, "c": 4.572}, "sites": [["Zn", "1a", 0, 0, 0], ["Zn", "2d", "1/3", "2/3", 0.4902], ["Ta", "3e", 0.6371, 0, 0], ["Ta", "3f", 0.3027, 0, 0.5], ["O", "6g", 0.0995, 0.541, 0.7392], ["O", "6g", 0.111, 0.8786, 0.7624], ["O", "6g", 0.2105, 0.7805, 0.2557]], "relaxed_in": "r²SCAN", "starting_structure": "a calculated one from the Alexandria database"}, "values": {"electron_frohlich_coupling": 3.69, "electron_polaron_binding_meV": 314, "electron_polaron_mass_m_e": null, "hole_frohlich_coupling": 3.19, "hole_polaron_binding_meV": 269, "hole_polaron_mass_m_e": 6.0, "mean_longitudinal_polar_phonon_meV": 81}, "ground_state": {"method": "r²SCAN", "program": "dft", "energy_above_hull_meV_per_atom": 17, "magnetic_order": "none"}, "notes_on_the_results": {"notes": ["ε∞ is 5.19 and ε₀ is 40.2, and 1/ε∞ − 1/ε₀, as a mean over directions, is 0.166. The longitudinal polar modes that screen most lie between 46 and 101 meV.", "Electrons, at K: the conductivity mass is 2.1, and α uses ⟨√m⟩² = 2.9. Summed over the polar modes, α is 3.69, and with a mean phonon of 81 meV the length √(ħ/2mω) is 4.1 Å. The polaron is bound by 314 meV, and its mass is 7.0. With the band's anisotropy, the coupling adds to the polaron's mass, to first order, as α = 5.32 would in a round band. By direction and band, the masses run from about 0.83 to 8.2 or more, so one mass stands for them only roughly. So heavy a carrier, with so short a length, may really be a small polaron, which this model doesn't describe. The band is no ellipsoid, and by a rough estimate its warping could change the polaron's mass by over a fifth. So the polaron's mass counts as no value.", "Holes, at a point near k = (0, 0, 0.24): the conductivity mass is 3.0, and α uses ⟨√m⟩² = 2.1. Summed over the polar modes, α is 3.19, and with a mean phonon of 81 meV the length √(ħ/2mω) is 4.7 Å. The polaron is bound by 269 meV, and its mass is 6.0. So heavy a carrier, with so short a length, may really be a small polaron, which this model doesn't describe.", "Each band within 0.12 eV of an edge is calculated out to 0.4 Å⁻¹ from it, and interpolated smoothly between the calculated directions. The conductivity mass is from the carriers' mean squared speed in those bands, by Boltzmann's weights. Their kT is set to two fifths of the phonons' energy, so that a parabolic band's current would be carried at that energy.", "For the coupling and the range of masses, a band is taken as a parabola in each direction, which understates α and the polaron's mass where it flattens further out. Where it doesn't reach the phonons' energy, the parabola is fitted where it comes nearest to that, and is rough. In the coupling, a split-off band counts by its Boltzmann factor at 300 K, or is left out if it's over 0.04 eV away and flat in some direction. A polaron's mass is the conductivity mass times the factor that Feynman's whole solution gives for the ellipsoid that best fits its band.", "The remaining notes are on the crystal's structure and ground state.", "The crystal lies 17 meV per atom above another structure of this formula, a measured one (COD 2002311) in space group Pbcn."]}, "run_times": {"this_property": ["r²SCAN DFPT Γ-point phonons, permittivity and Born charges with their ground state (27 atoms, 36 k-points, further k-points of its own for the field's response): 83 s on 16 vCPUs (AMD EPYC).", "r²SCAN single point with band energies, 2 runs (27 atoms, 36 k-points): 26 s (bands at 71 k-points) and 51 s (bands at 204 k-points) on 16 vCPUs (AMD EPYC).", "r²SCAN single point with band energies, 2 runs (27 atoms, 36 k-points, bands at 1 k-point): 14 to 17 s each on 4 vCPUs (AMD EPYC).", "Together these used 45 vCPU-minutes."]}}